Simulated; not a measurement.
{"property": "hyperfine couplings of a paramagnetic defect, as ESR and ENDOR would see them", "host": "4H-SiC", "formula": "SiC", "defect": "Be on a site of Si", "symbol": "Be_Si", "charge": -1, "spin_S": "1/2", "lies_on": "the hexagonal site of Si", "method": "Every coupling is calculated by DFT, and not measured, in the plane-wave PAW program VASP 6.6.1 (a patched build), with the tensors as in Szász, Hornos, Marsman and Gali (Phys. Rev. B 88, 075202). Each is under its method's name: the screened hybrid HSE06; DD-PBE0, an unscreened hybrid with a share of 1/ε∞ = 0.151 of exact exchange (with ε∞ from r²SCAN in our DFT code); the meta-GGA r²SCAN; or the GGA PBEsol. With less exact exchange a trapped carrier tends to spread further. The cell has 160 sites, on r²SCAN's lattice from our DFT code, with the Γ point alone, a cutoff of 400 eV and the PAW files Be_sv, C and Si_GW. The starting structure and the spin came from an earlier search over sites, shapes and spins, in r²SCAN and HSE06 in our DFT code. HSE06 relaxed it at that spin, aiming at forces under 0.05 eV/Å. Each method was then made self-consistent at that one structure and spin, from HSE06's orbitals. To show the one k-point's error, which is probably smaller in the hybrids, PBEsol was also run on a 2×2×2 Monkhorst–Pack mesh. The contact term includes VASP's perturbative term for the core's polarisation at C, which VASP finds with a GGA's potential in every method. It leaves out the frozen core's polarisation at Si. The calculation is scalar-relativistic, with no spin–orbit coupling, and so has no g shift and no orbital term. It has no vibrations either. Nuclear spins, moments and abundances are from EasySpin's table, after Stone (IAEA INDC(NDS)-0658 and 0650).", "lab_check": "For nuclei other than transition-metal guests' own, the method passed its check against 73 measured couplings of 45 centres: HSE06's median error in a coupling's size was 7%, with 65 within 30%. DD-PBE0's was 7%, r²SCAN's 10% and PBEsol's 19%. HSE06's median error in 16 measured quadrupole couplings' sizes was 8%, and 58 of 71 centres had the point group of their source's model. Signs weren't checked, and many of the measured values were read from abstracts or from others' tables. Another 8 measured centres have no finished calculation.", "known_error": "In tests in HSE06 on a few centres, the largest coupling of the atom with the most spin changed by up to 7% in a cell twice as large (5 centres, in SiC, AlN, Si₃N₄ and HfO₂), by up to 3% with a higher cutoff and finer grids (9 centres), and by under 1% when relaxed further (10). In the first two of those tests, weaker couplings changed by up to 11% and 6%. All of those were at the Γ point. For five more centres in smaller cells of InGaZnO₄, In₂O₃ and ZnO, three of them at a mean-value point, the higher cutoff and finer grids changed none by over 4%. In narrower gaps the spin reaches further, and the errors are larger: for Se⁺ in Si, in PBEsol, 512 sites on a mesh changed the nearest Si's coupling by about 20%, and a weaker one by over a factor of two. Each PAW file was tested on a few small radicals or free ions, against all-electron X2C in PySCF in the same functional, with the coupling's operator by our own code. Each isotope below has VASP's error in a for the worst test with s-like spin, and for the worst with pure p or d spin, whose a comes from polarisation alone, where there was such a test. Those errors are percentages of the all-electron HSE06 value, and a positive one lies on the side away from zero. With p or d spin, much of r²SCAN's and PBEsol's difference from HSE06 in a is this error in the core's treatment, so b and the atoms' spins compare the functionals more fairly. The field gradients weren't tested in that way. Quadrupole couplings of B, Zn, Ga, Ge and In may be somewhat off. Searching 61 defects again, with three times the random moves, found a lower state at 7 of their 183 stable charges (4%).", "definitions": "Couplings are for H = S·A·I, with the state's whole spin S, and include the sign of the isotope's magnetic moment. The isotropic part a is the contact term. The axial part b is half of the dipolar principal value of largest size, so an axial tensor has a + 2b along its axis and a − b across it. At g = 2, 28.0 MHz splits a line by 1 mT. Vzz is the electric field gradient's principal value of largest size, and η is |Vxx − Vyy|/|Vzz|. In the methods other than HSE06, b and Vzz are from the principal values whose axes lie nearest to HSE06's. An atom's spin is the net spin, in electrons, of all the space that is nearer to it than to any other atom, so a vacancy's is shared among its neighbours. The parts by angular momentum are those within its PAW sphere, which misses much of a diffuse orbital and can take in some of a neighbour's. Places are in Å from the defect's middle. They and the axes are in the Cartesian frame of the primitive cell below. A small v is a vacancy.", "notes": ["The quadrupole coupling of Be may be somewhat too large, through its PAW file.", "In r²SCAN the a of Be is a little rough. "], "structure_in_HSE06": {"in_words": "One Be lies on a 4-fold site of Si, with 4 C at 1.82 to 2.29 Å.", "atoms_as_element_x_y_z_spin": ["Be 0.00 0.00 0.00 0.05", "C 1.34 1.00 -0.72 0.04", "C -0.20 0.11 1.81 0.03", "C -0.21 -1.67 -0.72 0.04", "C -1.87 1.07 -0.77 0.58"]}, "spin_on_all_atoms_by_element": {"HSE06": {"Be": 0.05, "C": 0.9, "Si": 0.04}, "DD-PBE0": {"Be": 0.05, "C": 0.9, "Si": 0.05}, "r²SCAN": {"Be": 0.05, "C": 0.92, "Si": 0.04}, "PBEsol": {"Be": 0.05, "C": 0.88, "Si": 0.08}, "PBEsol on the mesh": {"Be": 0.05, "C": 0.86, "Si": 0.08}}, "isotopes": {"⁹Be": {"I": "3/2", "γ/2π_MHz/T": -5.983, "Q_barn": 0.0529, "natural_abundance_percent": 100.0, "tests_on_radicals": {"with s-like spin": {"all_electron_a_in_HSE06_MHz": -180, "VASP's_error_percent": {"HSE06": 0, "r²SCAN": -8, "PBEsol": 1}}, "VASP's_error_in_b_in_HSE06_percent": -4}}, "¹³C": {"I": "1/2", "γ/2π_MHz/T": 10.708, "natural_abundance_percent": 1.07, "tests_on_radicals": {"with s-like spin": {"all_electron_a_in_HSE06_MHz": 288, "VASP's_error_percent": {"HSE06": 1, "r²SCAN": 9, "PBEsol": 5}}, "with pure p spin": {"all_electron_a_in_HSE06_MHz": 83.2, "VASP's_error_percent": {"HSE06": 5, "r²SCAN": 40, "PBEsol": 19}}, "VASP's_error_in_b_in_HSE06_percent": 3}}, "²⁹Si": {"I": "1/2", "γ/2π_MHz/T": -8.465, "natural_abundance_percent": 4.6832, "tests_on_radicals": {"with s-like spin": {"all_electron_a_in_HSE06_MHz": -416, "VASP's_error_percent": {"HSE06": 1, "r²SCAN": -5, "PBEsol": 2}}, "with pure p spin": {"all_electron_a_in_HSE06_MHz": -145, "VASP's_error_percent": {"HSE06": 3, "r²SCAN": -15, "PBEsol": 8}}, "VASP's_error_in_b_in_HSE06_percent": -1}}}, "about_the_shells": "No symmetry was imposed on the runs. The approximate point group has those of the crystal's operations that keep the nearby atoms within 0.07 Å (0.2 Å in a flexible network, if its bonds match), and the main spins and their couplings within 15%, in HSE06 or on a mesh if one was run. Spins and tensors are averaged over it, since the supercell and its k-point often have less symmetry than the defect. Where they split like nuclei by more than that, the group found is too low. A shell is the nuclei of one element that lie about as far from the defect's middle and whose principal values match within about 5% of the largest, by symmetry or by chance. Its values are their mean, and its place, neighbours and axis are those of one of them. Only the defect's own atoms, those with the most spin and the most strongly coupled are given, and none that lies nearly as close to the defect's image in the next cell. The values are for one frozen structure, whose spin can be gathered on fewer atoms than ESR finds. A real centre that hops or tunnels between like distortions shows their average, and one on another of the host's sites may differ.", "approximate_point_group": "Cs", "shells": [{"nucleus": "⁹Be", "count": 1, "role": "the defect's own", "place_Å": "0.00 0.00 0.00", "from_the_nearest_atom_with_the_most_spin_Å": 2.29, "neighbours": "3 C at 1.82 to 1.83 Å", "spin_on_each_atom": {"HSE06": 0.053, "DD-PBE0": 0.052, "r²SCAN": 0.047, "PBEsol": 0.049, "PBEsol on the mesh": 0.052}, "spin_in_its_sphere_in_HSE06": {"s": -0.002, "p": 0.019}, "isotropic_a_MHz": {"HSE06": 2.61, "DD-PBE0": 1.48, "r²SCAN": 3.35, "PBEsol": -0.9, "PBEsol on the mesh": -0.62}, "axial_b_MHz": {"HSE06": -1.41, "DD-PBE0": -1.31, "r²SCAN": -1.3, "PBEsol": -1.05, "PBEsol on the mesh": -1.12}, "principal_values_in_HSE06_MHz": [4.07, 3.96, -0.2], "axis_of_b_in_HSE06": "0.83 -0.48 0.29", "quadrupole_coupling_eQVzz/h_MHz": {"HSE06": 1.72, "DD-PBE0": 1.66, "r²SCAN": 1.63, "PBEsol": 1.51, "PBEsol on the mesh": 1.53}, "η_in_HSE06": 0.02}, {"nucleus": "¹³C", "count": 1, "role": "the one with the most spin in HSE06", "place_Å": "-1.87 1.07 -0.77", "neighbours": "3 Si at 1.85 to 1.86 Å", "spin_on_each_atom": {"HSE06": 0.576, "DD-PBE0": 0.537, "r²SCAN": 0.551, "PBEsol": 0.435, "PBEsol on the mesh": 0.451}, "spin_in_its_sphere_in_HSE06": {"s": 0.021, "p": 0.298}, "isotropic_a_MHz": {"HSE06": 74.2, "DD-PBE0": 64.9, "r²SCAN": 111, "PBEsol": 49.3, "PBEsol on the mesh": 52.5}, "core's_part_of_a_in_HSE06_MHz": -60.3, "axial_b_MHz": {"HSE06": 52.6, "DD-PBE0": 49.6, "r²SCAN": 52.2, "PBEsol": 39.7, "PBEsol on the mesh": 41.0}, "principal_values_in_HSE06_MHz": [179, 21.7, 21.6], "axis_of_b_in_HSE06": "0.83 -0.48 0.30"}, {"nucleus": "²⁹Si", "count": 2, "place_Å": "-3.28 0.09 -0.07", "from_the_nearest_atom_with_the_most_spin_Å": 1.85, "neighbours": "4 C at 1.85 to 1.90 Å", "spin_on_each_atom": {"HSE06": 0.005, "DD-PBE0": 0.006, "r²SCAN": 0.003, "PBEsol": 0.009, "PBEsol on the mesh": 0.009}, "spin_in_its_sphere_in_HSE06": {"s": -0.003, "p": -0.006, "d": 0.009}, "isotropic_a_MHz": {"HSE06": 27.2, "DD-PBE0": 24.1, "r²SCAN": 25.7, "PBEsol": 17.6, "PBEsol on the mesh": 17.2}, "axial_b_MHz": {"HSE06": 0.8, "DD-PBE0": 0.67, "r²SCAN": 0.75, "PBEsol": 0.31, "PBEsol on the mesh": 0.25}, "principal_values_in_HSE06_MHz": [28.8, 27.0, 25.8], "axis_of_b_in_HSE06": "0.71 -0.59 0.39"}, {"nucleus": "²⁹Si", "count": 1, "place_Å": "-1.73 0.99 -2.62", "from_the_nearest_atom_with_the_most_spin_Å": 1.86, "neighbours": "4 C at 1.86 to 1.90 Å", "spin_on_each_atom": {"HSE06": 0.004, "DD-PBE0": 0.005, "r²SCAN": 0.002, "PBEsol": 0.007, "PBEsol on the mesh": 0.008}, "spin_in_its_sphere_in_HSE06": {"s": -0.003, "p": -0.007, "d": 0.009}, "isotropic_a_MHz": {"HSE06": 25.3, "DD-PBE0": 22.4, "r²SCAN": 24.1, "PBEsol": 16.6, "PBEsol on the mesh": 17.0}, "axial_b_MHz": {"HSE06": 0.59, "DD-PBE0": 0.46, "r²SCAN": 0.51, "PBEsol": 0.12, "PBEsol on the mesh": 0.14}, "principal_values_in_HSE06_MHz": [26.5, 24.8, 24.7], "axis_of_b_in_HSE06": "0.83 -0.48 0.30"}, {"nucleus": "¹³C", "count": 2, "place_Å": "-3.28 3.67 -0.72", "from_the_nearest_atom_with_the_most_spin_Å": 2.95, "neighbours": "4 Si at 1.89 to 1.90 Å", "spin_on_each_atom": {"HSE06": 0.049, "DD-PBE0": 0.05, "r²SCAN": 0.051, "PBEsol": 0.052, "PBEsol on the mesh": 0.049}, "spin_in_its_sphere_in_HSE06": {"s": 0.003, "p": 0.029}, "isotropic_a_MHz": {"r²SCAN": 15.7, "PBEsol": 8.89, "PBEsol on the mesh": 12.1}, "core's_part_of_a_in_HSE06_MHz": -5.91, "axial_b_MHz": {"HSE06": 5.51, "DD-PBE0": 5.68, "r²SCAN": 5.84, "PBEsol": 5.72, "PBEsol on the mesh": 5.19}, "principal_values_in_HSE06_MHz": [23.7, 7.27, 7.03], "axis_of_b_in_HSE06": "-0.68 0.72 -0.14"}, {"nucleus": "¹³C", "count": 1, "place_Å": "-3.28 1.89 -3.24", "from_the_nearest_atom_with_the_most_spin_Å": 2.95, "neighbours": "4 Si at 1.88 to 1.90 Å", "spin_on_each_atom": {"HSE06": 0.038, "DD-PBE0": 0.039, "r²SCAN": 0.04, "PBEsol": 0.04, "PBEsol on the mesh": 0.044}, "spin_in_its_sphere_in_HSE06": {"s": 0.002, "p": 0.022}, "isotropic_a_MHz": {"HSE06": 11.5, "DD-PBE0": 10.2, "r²SCAN": 13.5, "PBEsol": 7.77, "PBEsol on the mesh": 10.0}, "core's_part_of_a_in_HSE06_MHz": -4.47, "axial_b_MHz": {"HSE06": 4.29, "DD-PBE0": 4.36, "r²SCAN": 4.53, "PBEsol": 4.34, "PBEsol on the mesh": 4.64}, "principal_values_in_HSE06_MHz": [20.1, 7.36, 7.08], "axis_of_b_in_HSE06": "0.71 -0.41 0.57"}, {"nucleus": "¹³C", "count": 2, "place_Å": "-0.21 -1.67 -0.72", "from_the_nearest_atom_with_the_most_spin_Å": 3.21, "neighbours": "1 Be at 1.83 Å and 3 Si at 1.85 to 1.86 Å", "spin_on_each_atom": {"HSE06": 0.043, "DD-PBE0": 0.046, "r²SCAN": 0.046, "PBEsol": 0.05, "PBEsol on the mesh": 0.045}, "spin_in_its_sphere_in_HSE06": {"s": 0.003, "p": 0.025}, "isotropic_a_MHz": {"HSE06": 10.1, "DD-PBE0": 9.02, "r²SCAN": 13.4, "PBEsol": 6.97, "PBEsol on the mesh": 7.53}, "core's_part_of_a_in_HSE06_MHz": -5.04, "axial_b_MHz": {"HSE06": 4.83, "DD-PBE0": 5.11, "r²SCAN": 5.18, "PBEsol": 5.4, "PBEsol on the mesh": 4.74}, "principal_values_in_HSE06_MHz": [19.8, 5.36, 5.19], "axis_of_b_in_HSE06": "-0.51 0.86 0.02"}, {"nucleus": "¹³C", "count": 1, "place_Å": "-0.20 0.11 1.81", "from_the_nearest_atom_with_the_most_spin_Å": 3.23, "neighbours": "1 Be at 1.83 Å and 3 Si at 1.84 to 1.85 Å", "spin_on_each_atom": {"HSE06": 0.03, "DD-PBE0": 0.031, "r²SCAN": 0.032, "PBEsol": 0.033, "PBEsol on the mesh": 0.038}, "spin_in_its_sphere_in_HSE06": {"s": 0.002, "p": 0.017}, "isotropic_a_MHz": {"HSE06": 7.51, "DD-PBE0": 6.33, "r²SCAN": 9.95, "PBEsol": 4.14, "PBEsol on the mesh": 5.54}, "core's_part_of_a_in_HSE06_MHz": -3.44, "axial_b_MHz": {"HSE06": 3.45, "DD-PBE0": 3.54, "r²SCAN": 3.68, "PBEsol": 3.57, "PBEsol on the mesh": 4.1}, "principal_values_in_HSE06_MHz": [14.4, 4.28, 3.83], "axis_of_b_in_HSE06": "0.58 -0.33 0.75"}], "agreement_between_methods": {"about": "Each is against HSE06. The overlap is 1 − Σ|s − s′|/Σ(|s| + |s′|) over all atoms, and is 1 where their spins are the same. The counts and the mean are over the shells above that have a principal value of 5 MHz or more in HSE06, and the mean is of the changes' sizes, in the principal value whose axis lies nearest to that of HSE06's largest.", "DD-PBE0": {"overlap_of_the_atoms'_spins": 0.96, "shells_with_the_same_sign_of_a": "7 of 7", "same_strongest_shell": true, "mean_change_in_the_largest_principal_value_percent": 7}, "r²SCAN": {"overlap_of_the_atoms'_spins": 0.96, "shells_with_the_same_sign_of_a": "7 of 7", "same_strongest_shell": true, "mean_change_in_the_largest_principal_value_percent": 14}, "PBEsol": {"overlap_of_the_atoms'_spins": 0.86, "shells_with_the_same_sign_of_a": "7 of 7", "same_strongest_shell": true, "mean_change_in_the_largest_principal_value_percent": 24}}, "host_crystal": {"space_group": "P6_3mc", "primitive_cell_Å": ["3.0779 0.0000 0.0000", "-1.5390 2.6655 0.0000", "0.0000 0.0000 10.0772"], "supercell_matrix": [[0, 4, 0], [2, -1, -1], [-5, -2, 0]], "nearest_image_Å": 12.3}, "run_times": ["a rough start in PBEsol or PBEsol+U, an HSE06 relaxation, and the couplings in HSE06 and then in the three other methods, and in PBEsol on a mesh, in VASP (160 atoms): 6,230 s on 16 vCPUs (AMD EPYC)."]}